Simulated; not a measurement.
{"formula": "ZrFeCo2", "space_group": "R-3m", "property": "plasma frequency and Fermi velocity", "method": {"name": "r²SCAN", "program": "The DFT code and BoltzTraP2 26.3.1", "known_error": "In our tests on 28 metals, its plasma frequencies missed the measured ones by 13% in the median and were mostly too high, most of all in the magnets Fe and FeSn, at 1.7 and 2.6 times the measured."}, "notes": ["BoltzTraP2 interpolated the bands from 396 irreducible k-points. The sums over the Fermi surface are at 300 K, without spin–orbit coupling. The plasma frequency is Drude's, unscreened. All electrons are taken to have one mean free path λ, which isn't calculated. Correlations that make electrons heavier are left out.", "These are the figures of the magnetic order that is given, and can change much with that order.", "The remaining notes are on the crystal's structure and ground state.", "r²SCAN puts the magnetic metals Cr, Fe and Co too low in energy beside many of their compounds, so one that has been made can seem unstable, most of all where that element is among its competing phases.", "r²SCAN can give a metal moments that are too large, or that the real one lacks, and can choose the wrong order."], "values": {"plasma_frequency_eV": 2.66, "rms_fermi_velocity_1e5_m_per_s": 1.89, "resistivity_times_mean_free_path_1e-16_ohm_m2": 15.9, "lowest_plasma_frequency_eV": 2.56, "highest_plasma_frequency_eV": 2.84, "resistivity_times_mean_free_path_along_best_axis_1e-16_ohm_m2": 13.8, "resistivity_times_mean_free_path_along_worst_axis_1e-16_ohm_m2": 17.2, "spin_polarisation_of_current_percent": 36}, "structure": {"cell": {"a": 4.944, "c": 23.235}, "sites": [["Zr", "3a", 0, 0, 0], ["Zr", "6c", 0, 0, 0.1409], ["Fe", "3b", 0, 0, 0.5], ["Fe", "6c", 0, 0, 0.3343], ["Co", "18h", 0.1646, 0.8354, 0.2497]], "relaxed_in": "r²SCAN", "starting_structure": "a calculated one from the Alexandria database"}, "ground_state": {"method": "r²SCAN", "program": "dft", "energy_above_hull_meV_per_atom": 75, "magnetic_order": "ferrimagnetic"}, "notes_on_the_results": {"notes": ["The plasma frequency is 2.56 eV in the ab plane and 2.84 along c, with a root mean square of 2.66.", "The resistivity times λ is 17.2 × 10⁻¹⁶ Ω m² in the ab plane and 13.8 along c, with a harmonic mean of 15.9.", "The mean plasma frequency is 2.19 eV for the majority spin and 1.51 eV for the minority spin, which add in squares. In these sums the two spins have 0.29 and 0.75 states per eV and atom, with root-mean-square velocities of 2.95 and 1.26 × 10⁵ m/s. With one relaxation time, the current's spin polarisation is 36%, in favour of the majority spin."]}, "run_times": {"this_property": ["r²SCAN single point with band energies, 6 runs (12 atoms, 500 k-points, spin-polarised): from 19 s (bands at 58 k-points) to 57 s (bands at 320 k-points) on 16 vCPUs (AMD EPYC), summing to 3.4 min.", "BoltzTraP2, band interpolation and Boltzmann transport, 3 runs (12 atoms, 24 bands): from 10 s (58 irreducible k-points) to 14 s (396 irreducible k-points) on 4 vCPUs (Intel Xeon), summing to 35 s.", "Together these used 57 vCPU-minutes."]}}